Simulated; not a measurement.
{"formula": "Sm2(Se2O5)2(SeO3)", "space_group": "P2_1/c", "property": "effective masses", "method": {"name": "r²SCAN+rVV10 without spin–orbit coupling or phonons, as the bare bands' conductivity masses, averaged over each edge's carriers at 300 K", "program": "Our DFT code and BoltzTraP2 26.3.1"}, "notes": ["The layers lie in the bc plane.", "A carrier's mass is the harmonic mean over directions.", "The distance to the next band is the least at one k-point, among the states within 0.1 eV of the edge.", "A density-of-states mass gives the effective density of states at 300 K, and can lie under the conductivity mass where a band isn't parabolic.", "Real 4f levels, which are left out, can lie within the gap, and then take the place of a band edge.", "Coordinates of k are in the reciprocal axes of the conventional cell.", "The remaining notes are on the crystal's structure and ground state.", "Sm is calculated as trivalent, with its 4f electrons held in the core, so their moment and levels are left out. Its PAW file is pslibrary's, regenerated with an added f projector that was set by agreement with VASP.", "Sm's empty 4f level may really lie below the conduction band, and narrow the gap.", "The gap in r²SCAN+rVV10 is usually too narrow, unless a real 4f level lies inside it."], "caution": "Some of these results are doubtful; see the notes after them.", "structure": {"cell": {"a": 9.931, "b": 10.144, "c": 12.819, "beta": 112.38}, "sites": [["Sm", "4e", 0.06, 0.1771, 0.4212], ["Sm", "4e", 0.1839, 0.7396, 0.4099], ["Se", "4e", 0.1071, 0.0875, 0.725], ["Se", "4e", 0.1569, 0.0598, 0.1802], ["Se", "4e", 0.3554, 0.7332, 0.1959], ["Se", "4e", 0.3642, 0.0842, 0.0395], ["Se", "4e", 0.4217, 0.0196, 0.6032], ["O", "4e", 0.0123, 0.5658, 0.9145], ["O", "4e", 0.0195, 0.6692, 0.7373], ["O", "4e", 0.0522, 0.178, 0.0917], ["O", "4e", 0.0946, 0.5718, 0.2642], ["O", "4e", 0.1826, 0.7441, 0.0973], ["O", "4e", 0.2054, 0.1196, 0.3096], ["O", "4e", 0.2028, 0.1291, 0.9443], ["O", "4e", 0.2888, 0.1294, 0.5602], ["O", "4e", 0.3323, 0.0961, 0.1704], ["O", "4e", 0.3394, 0.7281, 0.8154], ["O", "4e", 0.3576, 0.5786, 0.5173], ["O", "4e", 0.3632, 0.5569, 0.212], ["O", "4e", 0.3729, 0.6043, 0.0102]], "relaxed_in": "r²SCAN+rVV10", "starting_structure": "a calculated one from the Materials Project"}, "values": {"electron_mass_mₑ": 4.7, "electron_masses_by_direction_mₑ": {"at 11° from a": 3.0, "at 11° from the normal to the ab plane": 5.1, "along b": 9.2}, "electron_mass_within_layers_mₑ": 5.8, "electron_density_of_states_mass_mₑ": 5.9, "effective_density_of_conduction_states_at_300_K_per_cm3": 3.6e+20, "conduction_bottom_at": "near k = (0.5, 0, −0.33)", "distance_to_the_next_conduction_band_eV": 0.0, "hole_mass_mₑ": 6.5, "hole_masses_by_direction_mₑ": {"at 4° from a": 5.1, "along b": 5.5, "at 4° from the normal to the ab plane": 12}, "hole_mass_within_layers_mₑ": 7.0, "hole_density_of_states_mass_mₑ": 4.1, "effective_density_of_valence_states_at_300_K_per_cm3": 2.1e+20, "valence_top_at": "zone-boundary point k = (0.5, 0, 0)", "distance_to_the_next_valence_band_eV": 0.0}, "ground_state": {"method": "r²SCAN+rVV10", "program": "our DFT code", "energy_above_hull_meV_per_atom": 0, "magnetic_order_without_4f_moments": "none"}, "notes_on_the_results": {"on_the_method": {"known_error": "We have no test on bands as narrow as its electrons' and holes', whose masses depend strongly on the functional, and whose real carriers often hop as small polarons."}}, "run_times": {"this_property": ["Our DFT code, r²SCAN+rVV10 single point with band energies, 6 runs (80 atoms, 12 k-points): from 23 s (bands at 20 k-points) to 9.8 min (bands at 320 k-points) on 16 vCPUs, summing to 29 min.", "BoltzTraP2, band interpolation and Boltzmann transport (80 atoms, 19 bands, 279 irreducible k-points): 3 s on 4 vCPUs (AMD EPYC).", "Together these used 7.8 vCPU-hours."]}}